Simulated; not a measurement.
{"formula": "VP5O15", "space_group": "Pc", "property": "electric field gradients and quadrupole couplings", "method": {"name": "r²SCAN+rVV10", "program": "dft", "known_error": "In our tests on 74 crystals, none a known magnet or with a U, 83 quadrupole couplings lay typically 10% from the measured ones, but small ones can be far off, and in four salts with nearly degenerate d orbitals Fe's Mössbauer splittings were mostly 1.6 to 3 times too large."}, "notes": ["The gradients are for atoms at rest. Vzz is the tensor's principal value of largest size. A coupling is the size of eQVzz/h, for the isotope's tabulated quadrupole moment Q (Stone, IAEA, INDC(NDS)-0833, 2021). A site's number counts its element's sites in the structure's order.", "The gradients are those of the magnetic state, whose order, uneven filling of the orbitals or slight distortion can give a site a gradient or an asymmetry that the structure's symmetry forbids. Where it makes a site's atoms differ, the largest is given. An NQR line leaves out the hyperfine field of that order, which would split it.", "The remaining notes are on the crystal's structure and ground state.", "Without a U, the gap in r²SCAN+rVV10 of a compound with moments on an open d shell can be several times too narrow.", "r²SCAN+rVV10 can choose the wrong magnetic order, or give one to a crystal that really has none."], "caution": "Some of these results are doubtful; see the notes after them.", "values": {"sites": {"V": {"Vzz_1e21_V_per_m2": 5.26, "asymmetry": 0.56, "Vzz_axis": "at 27° to its shortest bond (to O)", "isotope": "51V", "quadrupole_coupling_size_MHz": 6.61, "highest_NQR_line_MHz": 1.37}, "P1": {"Vzz_1e21_V_per_m2": -7.51, "asymmetry": 0.26}, "P2": {"Vzz_1e21_V_per_m2": 4.99, "asymmetry": 0.46}, "P3": {"Vzz_1e21_V_per_m2": -11.1, "asymmetry": 0.47}, "P4": {"Vzz_1e21_V_per_m2": -7.65, "asymmetry": 0.92}, "P5": {"Vzz_1e21_V_per_m2": 4.94, "asymmetry": 0.76}, "O1": {"Vzz_1e21_V_per_m2": 9.94, "asymmetry": 0.18, "isotope": "17O", "quadrupole_coupling_size_MHz": 6.15, "highest_NQR_line_MHz": 1.83}, "O2": {"Vzz_1e21_V_per_m2": -7.27, "asymmetry": 0.87, "isotope": "17O", "quadrupole_coupling_size_MHz": 4.5, "highest_NQR_line_MHz": 1.22}, "O3": {"Vzz_1e21_V_per_m2": 7.35, "asymmetry": 0.36, "isotope": "17O", "quadrupole_coupling_size_MHz": 4.55, "highest_NQR_line_MHz": 1.33}, "O4": {"Vzz_1e21_V_per_m2": 13.8, "asymmetry": 0.27, "isotope": "17O", "quadrupole_coupling_size_MHz": 8.53, "highest_NQR_line_MHz": 2.52}, "O5": {"Vzz_1e21_V_per_m2": 9.68, "asymmetry": 0.07, "isotope": "17O", "quadrupole_coupling_size_MHz": 5.99, "highest_NQR_line_MHz": 1.8}, "O6": {"Vzz_1e21_V_per_m2": 9.4, "asymmetry": 0.09, "isotope": "17O", "quadrupole_coupling_size_MHz": 5.82, "highest_NQR_line_MHz": 1.74}, "O7": {"Vzz_1e21_V_per_m2": 13.3, "asymmetry": 0.54, "isotope": "17O", "quadrupole_coupling_size_MHz": 8.25, "highest_NQR_line_MHz": 2.35}, "O8": {"Vzz_1e21_V_per_m2": 12.8, "asymmetry": 0.56, "isotope": "17O", "quadrupole_coupling_size_MHz": 7.94, "highest_NQR_line_MHz": 2.26}, "O9": {"Vzz_1e21_V_per_m2": 14.4, "asymmetry": 0.35, "isotope": "17O", "quadrupole_coupling_size_MHz": 8.94, "highest_NQR_line_MHz": 2.62}, "O10": {"Vzz_1e21_V_per_m2": 9.34, "asymmetry": 0.05, "isotope": "17O", "quadrupole_coupling_size_MHz": 5.78, "highest_NQR_line_MHz": 1.73}, "O11": {"Vzz_1e21_V_per_m2": -13.0, "asymmetry": 0.76, "isotope": "17O", "quadrupole_coupling_size_MHz": 8.04, "highest_NQR_line_MHz": 2.21}, "O12": {"Vzz_1e21_V_per_m2": 10.1, "asymmetry": 0.1, "isotope": "17O", "quadrupole_coupling_size_MHz": 6.28, "highest_NQR_line_MHz": 1.88}, "O13": {"Vzz_1e21_V_per_m2": -8.88, "asymmetry": 0.28, "isotope": "17O", "quadrupole_coupling_size_MHz": 5.5, "highest_NQR_line_MHz": 1.62}, "O14": {"Vzz_1e21_V_per_m2": 14.0, "asymmetry": 0.29, "isotope": "17O", "quadrupole_coupling_size_MHz": 8.66, "highest_NQR_line_MHz": 2.56}, "O15": {"Vzz_1e21_V_per_m2": 10.0, "asymmetry": 0.18, "isotope": "17O", "quadrupole_coupling_size_MHz": 6.21, "highest_NQR_line_MHz": 1.85}}}, "structure": {"cell": {"a": 5.004, "b": 8.827, "c": 12.763, "beta": 109.82}, "sites": [["V", "2a", 0.0229, -0.0115, 0.0007], ["P", "2a", 0.0121, 0.0288, 0.7499], ["P", "2a", 0.4572, 0.1906, 0.9235], ["P", "2a", 0.2555, 0.4858, 0.8315], ["P", "2a", 0.4585, 0.5191, 0.6467], ["P", "2a", 0.5895, 0.2123, 0.5825], ["O", "2a", 0.0566, 0.0518, 0.1537], ["O", "2a", 0.2095, 0.4142, 0.0616], ["O", "2a", 0.3495, 0.3601, 0.3648], ["O", "2a", 0.28, 0.1372, 0.8003], ["O", "2a", 0.3324, 0.1203, 1.0041], ["O", "2a", 0.2805, 0.166, 0.5554], ["O", "2a", 0.4671, 0.363, 0.9219], ["O", "2a", 0.3596, 0.424, 0.7308], ["O", "2a", 0.6108, 0.3843, 0.5966], ["O", "2a", 0.7611, 0.1389, 0.9464], ["O", "2a", 0.699, 0.3708, 0.1987], ["O", "2a", 0.7279, 0.1524, 0.5036], ["O", "2a", 0.9616, 0.573, 0.3103], ["O", "2a", 0.7498, 0.1414, 0.7036], ["O", "2a", 0.9723, 0.0612, 0.343]], "relaxed_in": "r²SCAN+rVV10", "starting_structure": "a calculated one from the Materials Project"}, "ground_state": {"method": "r²SCAN+rVV10", "program": "dft", "energy_above_hull_meV_per_atom": 121, "magnetic_order": "ferromagnetic", "kind_of_order_is_decided_in_this_method": false}, "notes_on_the_results": {"notes": ["By Löwdin's projections, V's d orbitals hold 3.05 electrons, and dxy + dx²−y² − (dxz + dyz)/2 − dz² is +0.53, with z along the axis of Vzz. These counts move charge from anions to cations, so they compare only between sites with like neighbours, and to about 0.03 electron. A positive imbalance makes Vzz more positive, but uneven p orbitals, which aren't counted, often outweigh it.", "Where the asymmetry is near 1, Vzz's sign and axis say little.", "The remaining notes are on the crystal's structure and ground state.", "The crystal's relaxation moved far from the starting structure.", "The magnetic order is undecided, since the lowest states are too close to rank with confidence."]}, "run_times": {"this_property": ["r²SCAN+rVV10 single point with electric field gradients (42 atoms, 96 k-points, spin-polarised): 4.2 min on 16 vCPUs (Intel Xeon).", "r²SCAN+rVV10 single point (42 atoms, 96 k-points, spin-polarised): 4.7 min on 16 vCPUs (Intel Xeon).", "Together these used 2.4 vCPU-hours."]}}